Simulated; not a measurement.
{"formula": "CuInO2", "space_group": "R-3m", "property": "a first look at the phonon spectrum and its stability", "method": {"name": "harmonic phonons in a learned potential, starting from the crystal as relaxed in r²SCAN", "program": "the learned potential PET-OMAD", "settings": {"potential": "PET-OMAD"}, "run_in": "PET-OMAD", "by_quantity": ["highest phonon at Γ without LO–TO splitting: PET-OMAD, harmonic, on a structure that the potential relaxed and DFT didn't"], "in_general": "The potential, and not DFT, relaxes the crystal. Force constants come from moving each atom in a supercell. A potential has no electric fields or spins, so the LO–TO splitting is missing. In PET-MAD, 14 of 217 non-magnetic crystals known at room temperature have imaginary modes, and nine in ten of the stable ones' entropies lie within 8% of measured ones (CRC Handbook; Robie and Hemingway, 1995). The potential gives the forces, and no DFT is run. Our own scripts relax the crystal, and find the force constants and frequencies at the calculated wavevectors. phonopy interpolates, and the scripts sum over its modes."}, "notes": ["Dispersion: every mode's frequency in cm⁻¹ along three lines from Γ, in the reciprocal axes of the conventional cell, up to the wave that doubles the primitive cell. A point with * is interpolated."], "caution": "Some of these results are doubtful; see the notes after them.", "structure": {"cell": {"a": 3.307, "c": 17.317}, "sites": [["Cu", "3a", 0, 0, 0], ["In", "3b", 0, 0, 0.5], ["O", "6c", 0, 0, 0.1056]], "relaxed_in": "r²SCAN", "starting_structure": "a measured one from the Crystallography Open Database"}, "values": {"has_no_imaginary_phonon_by_a_learned_potential": false, "lowest_optical_phonon_at_Γ_(negative_if_imaginary)_by_a_learned_potential_in_cm⁻¹": 118, "highest_phonon_at_Γ_without_the_LO_shift_by_a_learned_potential_in_cm⁻¹": 651, "lowest_phonon_among_the_waves_that_double_the_cell_(negative_if_imaginary)_by_a_learned_potential_in_cm⁻¹": -14, "most_imaginary_phonon_(negative_or_0_if_there_is_none)_by_a_learned_potential_in_cm⁻¹": -14, "top_of_the_phonon_spectrum_by_a_learned_potential_in_cm⁻¹": 705, "mean_phonon_frequency_by_a_learned_potential_in_cm⁻¹": null, "ratio_of_the_lowest_phonon_gap's_upper_edge_to_its_lower_(1_if_there_is_no_gap)_by_a_learned_potential": null, "zero-point_energy_by_a_learned_potential_in_meV_per_atom": null, "vibrational_entropy_at_298_K_by_a_learned_potential_in_J/(K·mol_of_atoms)": null, "harmonic_heat_capacity_at_298_K_by_a_learned_potential_in_J/(K·mol_of_atoms)": null}, "notes_on_the_results": {"notes": ["Harmonic phonons in the learned potential PET-OMAD, which learned PBEsol, from moving each atom in a supercell at least 13 Å across. The potential itself relaxed the crystal, to 13.65 Å³ per atom, and every value here is for that structure, which DFT didn't relax. The potential has no electric fields, so a polar insulator's LO–TO splitting is missing, and the top of its spectrum may be too low.", "Stability: there are imaginary modes at 1 of the 8 wavevectors that were calculated. The lowest mode is 14i cm⁻¹ at q = (0, 1/2, 1). It has 75% of its kinetic energy on Cu and 22% on In. Cu moves furthest. So in this potential the crystal would distort at 0 K. A potential can invent such a mode, and only DFT can settle it. Here q is in the reciprocal axes of the conventional cell.", "At Γ the optical modes are at 118 (×2), 268, 334 (×2), 373 (×2), 613 and 651 cm⁻¹. The whole spectrum's top is 705 cm⁻¹.", "On the zone's boundary, where a wave doubles the cell, the lowest mode at each point is 14i cm⁻¹ at q = (0, 1/2, 1), 31 cm⁻¹ at q = (0, 0, 3/2) and 58 cm⁻¹ at q = (1/2, 0, 1/2).", "The following don't count as values, since they need every mode to be real. With every imaginary mode taken as a real one of the same size, the sums over the zone give a mean frequency of 302 cm⁻¹, a zero-point energy of 56.2 meV per atom, and at 298 K an entropy of 25.2 and a heat capacity of 20.2 J/(K·mol of atoms). The lowest gap in the spectrum runs from 283 to 311 cm⁻¹.", "Along (ζ, 0, 0), ζ = 0: 0 (×3), 118 (×2), 268, 334 (×2), 373 (×2), 613, 651; ζ = 3/8*: 61, 80, 82, 128, 203, 241, 336, 404, 405, 467, 615, 629; ζ = 3/4: 72, 82, 100, 123, 169, 233, 345, 381, 386, 443, 594, 674; ζ = 9/8*: 49, 73, 107, 107, 135, 239, 327, 373, 383, 389, 609, 689; ζ = 3/2: 14i, 86, 108, 137, 176, 283, 311, 421, 429, 435, 586, 658.", "Along (ζ, ζ, 0), ζ = 0: as above; ζ = 1/6*: 52, 76, 79, 132, 191, 229, 355, 363, 411, 465, 619, 628; ζ = 1/4: 67, 68, 94, 157, 211, 227, 376, 382, 415, 455, 614, 629; ζ = 1/3*: 49, 73, 107, 162, 211, 235, 382, 394, 410, 446, 601, 643; ζ = 1/2: 14i, 86, 108, 137, 176, 283, 311, 421, 429, 435, 586, 658.", "Along (0, 0, ζ), ζ = 0: as above; ζ = 3/8*: 10 (×2), 53, 116 (×2), 265, 336 (×2), 371 (×2), 612, 662; ζ = 3/4*: 20 (×2), 104, 109 (×2), 254, 341 (×2), 369 (×2), 614, 682; ζ = 9/8*: 28 (×2), 101 (×2), 147, 235, 346 (×2), 365 (×2), 620, 699; ζ = 3/2: 31 (×2), 98 (×2), 171, 220, 349 (×2), 363 (×2), 623, 705."], "on_the_method": {"caveats": ["Stability: there are imaginary modes at 1 of the 8 wavevectors that were calculated.", "The following don't count as values, since they need every mode to be real. With every imaginary mode taken as a real one of the same size, the sums over the zone give a mean frequency of 302 cm⁻¹, a zero-point energy of 56.2 meV per atom, and at 298 K an entropy of 25.2 and a heat capacity of 20.2 J/(K·mol of atoms)."]}}, "run_times": {"this_calculation": ["The learned potential PET-OMAD, relaxation, and finite-displacement phonons in a supercell (128 atoms, 24 displacements): 15 s on 4 vCPUs (AMD EPYC).", "phonopy, phonon spectrum and thermal properties from given force constants (4 atoms): 2 s on 4 vCPUs (AMD EPYC).", "phonopy, phonon dispersion from given force constants (4 atoms): 2 s on 4 vCPUs (AMD EPYC).", "Together these used 76 vCPU-seconds."]}}